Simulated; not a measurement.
{"formula": "MoSi2", "space_group": "I4/mmm", "property": "dilute substitutional solute", "of": {"solute": "Mn"}, "method": {"name": "r²SCAN supercell, relaxed in a fixed cell and corrected for its strain", "program": "dft", "known_error": "In pure non-magnetic metals, plain r²SCAN missed 22 measured heats of solution by 0.13 eV on average and up to 0.5, 32 changes of volume by 0.6 Å³ and up to 3.8, with transition metals' the worst, and 18 bindings with a vacancy by 0.07 eV and up to 0.2, and all three heats at saturation were 0.3 to 0.7 eV too high; no compound was checked."}, "notes": ["One atom of Mn took the place of one of Mo or Si in a supercell of 60 atoms that repeats every 10.1 Å, and the atoms were relaxed in the fixed cell. Each of two unlike sites was calculated.", "No site between the atoms was calculated. Each relaxation kept its starting symmetry, so a lower form with less would have been missed. Zero-point motion and the entropy of vibrations are left out."], "caution": "Some of these results are doubtful; see the notes after them.", "structure": {"cell": {"a": 3.202, "c": 7.819}, "sites": [["Mo", "2a", 0, 0, 0], ["Si", "4e", 0, 0, 0.3353]], "relaxed_in": "r²SCAN", "starting_structure": "a measured one from the Crystallography Open Database"}, "values": {"replaces": "Mo", "heat_of_solution_from_its_element_eV": -0.07, "chemical_potential_of_the_replaced_atom_for_that_heat_from_its_element_eV": -1.41, "heat_of_solution_at_saturation_eV": 0.64, "change_of_volume_Å3_per_solute_atom": -4.4, "solute_moment_μB": 1.3}, "ground_state": {"method": "r²SCAN", "program": "dft", "energy_above_hull_meV_per_atom": 0, "magnetic_order": "none"}, "notes_on_the_results": {"notes": ["Its heat of solution on Mo is −0.07 eV, counted from antiferromagnetic δ-Mn (space group Im-3m, lower in r²SCAN than its usual form), so dissolving it gives off heat. That is for the growth of the host that favours the solute most, with a chemical potential, counted from the element at 0 K, of −1.41 eV for Mo, in equilibrium with elemental Si. It would be 0.97 eV on Si, in the growth that favours each. So those differences aren't site preferences. In a growth in which the host is poorest in Mo, the Mn prefers the site of Mo to that of Si by 1.59 eV. In a growth in which the host is poorest in Si, the Mn prefers the site of Si to that of Mo by 0.07 eV. At saturation the heat on Mo is 0.64 eV, with chemical potentials, counted from the elements at 0 K, of −0.71 eV for Mn and −1.41 eV for Mo, in equilibrium with elemental Si and solid Mn₄Si₇ from our own calculations. That heat depends on how stable solid Mn₄Si₇ really is, for which only a predicted structure was used. The higher that is, the less dissolves.", "Relaxing moves the nearest atoms: 10 Si by 0.04 Å inwards on average. By the cell's stress and the host's bulk modulus, each atom of Mn would shrink the crystal by 4.4 Å³, or 33% of a mean atom's volume. For the fixed cell's strain, 0.01 eV has been taken off its energy there. The Mn has a moment of 1.34 μB. A real solute's may fluctuate or be screened, which this calculation can't show, and its size and heat depend on it. The cell has a net moment of 0.95 μB, along the solute's."]}, "run_times": {"this_property": ["Choice of a supercell: 4 s on 16 vCPUs (Intel Xeon).", "r²SCAN single point, 3 runs (3 atoms, 4,000 k-points): 35 to 55 s each on 4 vCPUs (Intel Xeon), summing to 2.4 min.", "r²SCAN single point, 4 runs (60 atoms, spin-polarised): from 31 s (3×3×3 k-mesh) to 2.7 min (200 k-points) on 16 vCPUs (AMD EPYC), summing to 5.6 min.", "r²SCAN relaxation in a fixed cell, 6 runs (60 atoms, 3×3×3 k-mesh): from 19 s (4 steps) to 50 s (spin-polarised, 5 steps) on 16 vCPUs (AMD EPYC), summing to 3.2 min.", "Together these used 2.5 vCPU-hours.", "Its runs, timed or not, include those on the perfect crystal, but not any shared ones behind its elements' energies and its competing phases."]}}